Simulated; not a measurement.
{"formula": "Ti2MoAu", "space_group": "P4/mmm", "property": "plasma frequency and Fermi velocity", "method": {"name": "r²SCAN", "program": "The DFT code and BoltzTraP2 26.3.1", "known_error": "In our tests on 28 metals, its plasma frequencies missed the measured ones by 13% in the median and were mostly too high, most of all in the magnets Fe and FeSn, at 1.7 and 2.6 times the measured."}, "notes": ["BoltzTraP2 interpolated the bands from 288 irreducible k-points. The sums over the Fermi surface are at 300 K, without spin–orbit coupling. The plasma frequency is Drude's, unscreened. All electrons are taken to have one mean free path λ, which isn't calculated. Correlations that make electrons heavier are left out."], "values": {"plasma_frequency_eV": 4.36, "rms_fermi_velocity_1e5_m_per_s": 3.84, "resistivity_times_mean_free_path_1e-16_ohm_m2": 10.7, "lowest_plasma_frequency_eV": 4.02, "highest_plasma_frequency_eV": 4.52, "resistivity_times_mean_free_path_along_best_axis_1e-16_ohm_m2": 10.1, "resistivity_times_mean_free_path_along_worst_axis_1e-16_ohm_m2": 12.0}, "structure": {"cell": {"a": 3.228, "c": 6.231}, "sites": [["Ti", "2g", 0, 0, 0.2314], ["Mo", "1c", 0.5, 0.5, 0], ["Au", "1d", 0.5, 0.5, 0.5]], "relaxed_in": "r²SCAN", "starting_structure": "a calculated one from the Open Quantum Materials Database"}, "ground_state": {"method": "r²SCAN", "program": "dft", "energy_above_hull_meV_per_atom": 0, "magnetic_order": "none"}, "notes_on_the_results": {"notes": ["The plasma frequency is 4.52 eV in the ab plane and 4.02 along c, with a root mean square of 4.36. On their own k-mesh, these sums have 0.80 states per eV and atom at the Fermi level.", "The resistivity times λ is 10.1 × 10⁻¹⁶ Ω m² in the ab plane and 12.0 along c, with a harmonic mean of 10.7."]}, "run_times": {"this_property": ["r²SCAN single point with band energies, 3 runs (4 atoms, 648 k-points): from 10 s (bands at 126 k-points) to 11 s (bands at 320 k-points) on 4 vCPUs (AMD EPYC), summing to 31 s.", "BoltzTraP2, band interpolation and Boltzmann transport, 2 runs (4 atoms, 5 bands): 6 s (126 irreducible k-points) and 7 s (288 irreducible k-points) on 4 vCPUs (AMD EPYC).", "Together these used 2.9 vCPU-minutes."]}}